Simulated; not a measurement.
{"formula": "KLaSiSe4", "space_group": "P2_1", "property": "Pockels effect", "method": {"name": "r²SCAN perturbation theory for χ⁽²⁾, the Raman tensors and the Born charges, and r²SCAN+rVV10 finite displacements for the vibrations at Γ, in a clamped cell at 0 K and at low optical frequency", "program": "The DFT code, with our own scripts for combining those by Veithen, Gonze and Ghosez's formula", "known_error": "In our tests on ten bulk crystals with gaps over 1.5 eV in r²SCAN, a main entry was typically 16% from the measured one and 0.6 to 1.3 times it, but three or four times off against films of AlN and GaN, and other entries were rougher."}, "notes": ["r is in Voigt's notation, with x along a, y along b and z normal to both. Symmetry gives the entries that aren't listed, and all change sign in the inverted crystal.", "Each largest value is over all polarisations of the light and directions of the field. The field's sense, which isn't given, is the one that makes r positive, and its parts' signs follow that.", "A field E changes the refractive index n by −n³rE/2.", "The electrons' and the ions' parts are given for the six largest entries only.", "The remaining notes are on the crystal's structure and ground state.", "The gap in r²SCAN+rVV10 is typically 20 to 30% too narrow, by our tests."], "structure": {"cell": {"a": 6.812, "b": 6.967, "c": 8.915, "beta": 107.93}, "sites": [["K", "2a", 0.2325, 0, 0.4342], ["La", "2a", 0.2688, 0.0103, 0.947], ["Si", "2a", 0.2877, 0.4829, 0.1892], ["Se", "2a", 0.0922, 0.4814, 0.3506], ["Se", "2a", 0.099, 0.449, 0.9305], ["Se", "2a", 0.4769, 0.7411, 0.7611], ["Se", "2a", 0.4883, 0.75, 0.2269]], "relaxed_in": "r²SCAN+rVV10", "starting_structure": "a calculated one from the Materials Project"}, "values": {"largest_r_pm_per_V": 2.07, "largest_n3r_pm_per_V": 22.7, "largest_n3r_over_the_permittivity_along_the_field_pm_per_V": 1.69, "of_the_largest_r": {"light_polarised": "at θ = 39° from z and φ = 180° from x", "field": "along b", "electrons_part_pm_per_V": 0.49, "ions_part_pm_per_V": 1.57, "clamped_permittivity_along_the_field": 13.4, "vibrations_that_give_most": [{"frequency_cm-1": 52, "part_pm_per_V": 1.37, "kinetic_energy": "74% on Se and 21% on La"}, {"frequency_cm-1": 114, "part_pm_per_V": -0.51, "kinetic_energy": "43% on Se, 37% on K and 16% on La"}, {"frequency_cm-1": 149, "part_pm_per_V": -0.39, "kinetic_energy": "78% on Se and 18% on La"}]}, "of_the_largest_n3r": {"light_polarised": "at θ = 56° from z and φ = 180° from x", "field": "along b", "refractive_index": 2.262, "r_pm_per_V": 1.96, "electrons_part_pm_per_V": 0.47, "ions_part_pm_per_V": 1.48, "vibrations_that_give_most": [{"frequency_cm-1": 52, "part_pm_per_V": 1.18, "kinetic_energy": "74% on Se and 21% on La"}, {"frequency_cm-1": 135, "part_pm_per_V": 0.33, "kinetic_energy": "81% on Se and 13% on La"}]}, "r_pm_per_V": {"r32": 1.53, "r12": 1.28, "r22": -0.82, "r52": -0.65, "r61": 0.63, "r43": 0.45, "r63": -0.11, "r41": 0.05}, "electrons_parts_pm_per_V": {"r32": 0.49, "r12": 0.42, "r22": -0.76, "r52": -0.03, "r61": 0.44, "r43": 0.39}, "ions_parts_pm_per_V": {"r32": 1.04, "r12": 0.85, "r22": -0.06, "r52": -0.62, "r61": 0.19, "r43": 0.06}, "refractive_indices_for_light_polarised": {"at θ = 3° from z and φ = 0° from x": 2.063, "along b": 2.319, "at θ = 87° from z and φ = 180° from x": 2.352}}, "ground_state": {"method": "r²SCAN+rVV10", "program": "dft", "energy_above_hull_meV_per_atom": 0, "magnetic_order": "none"}, "notes_on_the_results": {"notes": ["The electrons' response keeps r²SCAN's own gap, which is about 2.6 eV on its k-mesh, though a mesh can miss the band edges. The cell is clamped, as above its acoustic resonances, so the part that a piezoelectric strain adds is left out.", "The ratio of n³r to the clamped permittivity along the field is largest for about the same light and field as n³r. That permittivity is 13.4."]}, "run_times": {"this_property": ["r²SCAN DFPT Raman tensors and χ⁽²⁾ with their ground state (14 atoms, 48 k-points, further k-points of its own for the field's response): 8.0 min on 16 vCPUs (AMD EPYC).", "r²SCAN+rVV10 finite-difference Γ-point phonons with their ground state (14 atoms, 40 k-points): 3.6 min on 16 vCPUs (AMD EPYC).", "r²SCAN DFPT permittivity and Born charges with their ground state (14 atoms, 40 k-points, further k-points of its own for the field's response): 36 s on 16 vCPUs (AMD EPYC).", "Together these used 3.2 vCPU-hours."]}}